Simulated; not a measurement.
{"fragment": "SiH3SiH2SiH2", "formula": "Si3H7", "covered_by": "Ir*, 30 in the cell, or 19.1 a nm²", "face": "IrSi(011)", "about": "Part of a network of reactions for the thermal atomic layer deposition of IrSi on itself. The slab was cut from the crystal at rev-vdW-DF2's lattice (a = 5.556, b = 3.295, c = 6.265 Å), and is 7.4 Å thick, with its lowest 50% of atoms held and Si outermost. In rev-vdW-DF2 it had the lowest surface energy, by only 1 to 3%, of 38 endings of 9 low-index faces that aren't polar, each in its smallest cell, at chemical potentials midway between those of the film's equilibria with its two neighbouring solids. In rev-vdW-DF2's tests of this slab with Cl, CO and an adatom, a finer k-mesh than the energies' moved an energy of adsorption by up to 0.03 eV (1.6%), and more held layers by 0.07 eV (4.1%), where the percentages are of those energies' mean size.", "method": "Plane-wave PAW DFT in our DFT code. rev-vdW-DF2 made the structures and vibrations, from starts that learned potentials proposed, and r²SCAN+rVV10, optB88-vdW and RPBE are single points on those structures. optB88-vdW is close kin to rev-vdW-DF2, so their agreement shows little. RPBE has no dispersion, so it binds large fragments too weakly, to the slab and to each other. A star marks what is adsorbed. Energies are electronic, with no zero-point energy unless they say so. PET-MAD ran with D3 dispersion. The slab is Ir48Si48, with its lowest 48 atoms held, in a cell of 1.57 nm² by 27.5 Å, with a dipole correction. Its k-mesh is 2×2 shifted for structures and 2×2 shifted for energies, which are extrapolated from a Gaussian smearing of 0.2 eV. Each energy had a search for lower electronic states. rev-vdW-DF2's also tested for a magnet, and the other methods have spin only where it found one. In a bond or a structure the slab's atoms are marked (s) and the layer's (l), and z is from the slab's highest atom under the layer alone. Atoms count as bonded within 1.22 times the sum of their covalent radii plus 0.1 Å, and hollows of different stacking aren't told apart. The layer serves as the surface. Its atoms stay near their places in the lowest arrangement found in which all touch the slab, and none of the slab's moves by over about 1.8 Å. Each energy is taken against that layer alone. Whatever the equation names is added to the whole layer. Whether such a layer would form, or last at a process's temperature, isn't tested here.", "the_layer_alone_in_rev-vdW-DF2": {"copies_by_their_bonds": {"Ir to 1 Si": 10, "Ir to 1 Ir and 2 Si": 6, "no bond to the slab": 4, "Ir to 1 Ir": 2, "Ir to 1 Ir and 1 Si": 2, "Ir to 2 Ir and 1 Si": 2, "Ir to 4 Ir and 2 Si": 2, "Ir to 4 Ir and 3 Si": 2}, "contacts_of_bonding_length_between_copies": {"Ir–Ir": 92}}, "known_errors": ["Against 9 binding energies of H, O and small molecules on Ru, Rh and Ir, derived from measurements, the mean absolute error was 0.33 eV (29% of the mean size) in rev-vdW-DF2, 0.49 (43%) in r²SCAN+rVV10, 0.33 (29%) in optB88-vdW and 0.29 (25%) in RPBE. In rev-vdW-DF2, all of them were too strong. RPBE's error is mostly that of NH₃ and two alkanes, which it binds too weakly or not at all. In rev-vdW-DF2, 7 differences between them of over 0.2 eV (0.61 on average) were 25% off, and 100% had the right sign. So rev-vdW-DF2 missed our pass mark (0.2 eV and 25%, with differences under 50% off and 85% right in sign). Trends between faces are barely tested. No measured case had a halogen, a precursor or a large ligand, or was on Mo or a compound.", "That check is of clean faces. Among spectators only two values were checked, water's binding among O on Ru and CO's barrier to burning among O on Rh (with 0.44 of a layer, against the measured 0.5), and the mean absolute error was 0.18 eV (20% of the mean size) in rev-vdW-DF2, 0.33 (37%) in r²SCAN+rVV10, 0.18 (21%) in optB88-vdW and 0.27 (30%) in RPBE. These are too few for a pass.", "A lower arrangement may exist. A fragment that is no step's reactant has seldom had such a start.", "Of 161 random states and tops on covered faces, a search twice as long from another seed found one lower by over 0.1 eV for 29 (18%), by 1.12 eV at most, and only a higher one for 25. It found one for 1 of the 2 that had none.", "In 14 random cases with no spin in the narrower cells, VASP's r²SCAN+rVV10 gave the saddles' heights over their two ends within 0.008 eV of this program's on average (1.0% of their mean size), and 0.04 eV at worst."], "search": "The learned potential PET-MAD relaxed 112 starts. Another learned potential relaxed the lowest again, with more starts. DFT relaxed 2 of the proposed structures.", "outcome": "No minimum was found in which it and the layer both stay whole. In rev-vdW-DF2 the lowest of the starts that broke gave SiH2* + 2 SiH* + 3 H*.", "run_times": ["a search for a fragment's layers with the learned potential PET-MAD (132 atoms): 4,849 s on 16 vCPUs (AMD EPYC).", "anneals by molecular dynamics, and relaxations with a learned potential, and not DFT (126 atoms): 136 s on one shared H100.", "relaxations with a learned potential, and not DFT, 2 runs (126 to 136 atoms): 2 to 18 s each on one shared H100.", "rev-vdW-DF2 relaxation of a slab in our DFT code, 6 runs (126 to 136 atoms): 438 to 1,296 s each on 16 vCPUs (AMD EPYC, Intel Xeon).", "rev-vdW-DF2 single point on a slab in our DFT code, with a search for lower electronic states, 3 runs (126 atoms): 56 to 1,202 s each on 16 vCPUs (AMD EPYC, Intel Xeon).", "a search for a fragment's poses with the learned potential PET-MAD (136 atoms): 1,552 s on 16 vCPUs (Intel Xeon).", "r²SCAN+rVV10 single point on a slab in our DFT code, with a search for lower electronic states (126 atoms): 240 s on 16 vCPUs (AMD EPYC).", "optB88-vdW single point on a slab in our DFT code, with a search for lower electronic states (126 atoms): 52 s on 16 vCPUs (AMD EPYC).", "RPBE single point on a slab in our DFT code, with a search for lower electronic states (126 atoms): 150 s on 16 vCPUs (Intel Xeon)."]}